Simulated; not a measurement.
{"formula": "TaSi2", "space_group": "P6_422", "property": "relaxed structure and ground state", "method": {"name": "PBE+D3", "program": "dft", "in_general": "The crystal is relaxed with density functional theory in a plane-wave PAW code, using PBE+D3, with spin. That is PBE, a GGA functional, with the D3(BJ) correction for dispersion forces. DFT starts from a learned potential's guess (PET-MAD or PET-OMat) where that lies near the starting structure, and from the starting structure too where the guess goes far. A few collinear magnetic orders are tried wherever a moment survives, and the relaxation keeps the starting symmetry unless such an order lowers it. All this is at 0 K, for perfectly ordered crystals, without zero-point energy, spin–orbit coupling or a Hubbard U."}, "structure": {"cell": {"a": 4.747, "c": 6.541}, "sites": [["Ta", "3c", 0.5, 0, 0], ["Si", "6i", 0.1591, 0.3182, 0]], "relaxed_in": "PBE+D3", "starting_structure": "a measured one from the Crystallography Open Database", "before_relaxation": {"space_group": "P6_422", "cell": {"a": 4.784, "c": 6.57}, "sites": [["Ta", "3c", 0.5, 0, 0], ["Si", "6i", 0.159, 0.318, 0]]}}, "values": {"volume_Å3_per_atom": 14.18, "density_g_per_cm3": 9.25, "formation_energy_eV_per_atom": -0.604, "band_gap_eV": 0.0, "magnetic_order": "none"}, "measured": ["Measured at an unlisted temperature: a = 4.784 Å and c = 6.570 Å (Materials Research Society Symposia Proceedings 646 N4.3.1, 2001; COD 1532207). The relaxed volume is 2.0% smaller. In the measured cell, the relaxed fractional coordinates put every atom within 0.01 Å of its measured place."], "notes_on_the_results": {"notes": ["Relaxed TaSi₂: space group P6_422, 9 atoms in the primitive cell, 14.18 Å³ per atom, 9.25 g/cm³", "Neighbours: Ta has 10 Si (4 at 2.59, 4 at 2.71 and 2 at 2.80 Å) and 4 Ta at 3.22 Å. Si has 5 Si (2 at 2.54, 1 at 2.62 and 2 at 2.81 Å) and 5 Ta (2 at 2.59, 2 at 2.71 and 1 at 2.80 Å).", "Formation energy: −0.604 eV per atom, from bcc Ta (space group Im-3m) and Si (space group Fd-3m).", "Magnetism: no moments. No lower state came from starting with parallel spins.", "Band gap (PBE+D3): none, so it is a metal. The density of states at the Fermi level, averaged over about 0.1 eV, is 0.35 per eV per atom."]}, "run_times": {"this_calculation": ["PBE+D3 single point, 5 runs (9 atoms): from 4 s (384 k-points, light settings) to 7 s (968 k-points) on 4 vCPUs (AMD EPYC), summing to 27 s.", "PBE+D3 relaxation (9 atoms, 384 k-points, 6 steps): 8 s on 4 vCPUs (AMD EPYC).", "PBE+D3 single point with band energies (9 atoms, 486 k-points, bands at 152 k-points): 12 s on 4 vCPUs (AMD EPYC).", "s-dftd3, D3 dispersion energies at several volumes (9 atoms): 2 s on 4 vCPUs (AMD EPYC).", "Together these used 3.3 vCPU-minutes."]}}